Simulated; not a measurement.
{"formula": "EuCuScSeS2", "space_group": "Cmcm", "property": "electric field gradients and quadrupole couplings", "method": {"name": "r²SCAN", "program": "dft", "known_error": "In our tests on 74 crystals, none a known magnet or with a U, 83 quadrupole couplings lay typically 10% from the measured ones, but small ones can be far off, and in four salts with nearly degenerate d orbitals Fe's Mössbauer splittings were mostly 1.6 to 3 times too large."}, "notes": ["The gradients are for atoms at rest. Vzz is the tensor's principal value of largest size. A coupling is the size of eQVzz/h, for the isotope's tabulated quadrupole moment Q (Stone, IAEA, INDC(NDS)-0833, 2021).", "Spin–orbit coupling is left out, which can move the gradients at and beside Eu. In our tests it moved some heavy elements' by next to nothing, and Bi's in Bi₂Se₃ by over half.", "We haven't compared a gradient at Eu with measurement, so the known error doesn't cover it.", "The gradients are those of the magnetic state, whose order, uneven filling of the orbitals or slight distortion can give a site a gradient or an asymmetry that the structure's symmetry forbids. Where it makes a site's atoms differ, the largest is given. An NQR line leaves out the hyperfine field of that order, which would split it.", "The remaining notes are on the crystal's structure and ground state.", "r²SCAN can make the volume of a compound of divalent Eu 5% too small.", "r²SCAN puts europium's filled 4f states too high, so the real gap may be much wider than r²SCAN's.", "r²SCAN can choose the wrong magnetic order, or give one to a crystal that really has none."], "caution": "Some of these results are doubtful; see the notes after them.", "values": {"sites": {"Eu": {"Vzz_1e21_V_per_m2": 5.08, "asymmetry": 0.86, "isotope": "151Eu", "quadrupole_coupling_size_MHz": 111, "highest_NQR_line_MHz": 30.0}, "Cu": {"Vzz_1e21_V_per_m2": 1.89, "asymmetry": 0.5, "Vzz_axis": "along a", "isotope": "63Cu", "quadrupole_coupling_size_MHz": 10.0, "highest_NQR_line_MHz": 5.23}, "Sc": {"Vzz_1e21_V_per_m2": 1.04, "asymmetry": 0.56, "isotope": "45Sc", "quadrupole_coupling_size_MHz": 5.54, "highest_NQR_line_MHz": 1.15}, "Se": {"Vzz_1e21_V_per_m2": -4.97, "asymmetry": 0.16}, "S": {"Vzz_1e21_V_per_m2": 3.23, "asymmetry": 0.43, "isotope": "33S", "quadrupole_coupling_size_MHz": 5.42, "highest_NQR_line_MHz": 2.79}}}, "structure": {"cell": {"a": 3.843, "b": 12.97, "c": 10.007}, "sites": [["Eu", "4c", 0, 0.2352, 0.25], ["Cu", "4c", 0, 0.5278, 0.25], ["Sc", "4a", 0, 0, 0], ["Se", "4c", 0, 0.9145, 0.25], ["S", "8f", 0, 0.3703, 0.5641]], "relaxed_in": "r²SCAN", "starting_structure": "a calculated one from the Open Quantum Materials Database"}, "ground_state": {"method": "r²SCAN", "program": "dft", "energy_above_hull_meV_per_atom": 22, "magnetic_order": "ferromagnetic", "kind_of_order_is_decided_in_this_method": false}, "notes_on_the_results": {"notes": ["By Löwdin's projections, Cu's d orbitals hold 9.76 electrons, and dxy + dx²−y² − (dxz + dyz)/2 − dz² is −0.01, with z along the axis of Vzz. These counts move charge from anions to cations, so they compare only between sites with like neighbours, and to about 0.03 electron. A positive imbalance makes Vzz more positive, but uneven p orbitals, which aren't counted, often outweigh it.", "Where the asymmetry is near 1, Vzz's sign and axis say little.", "The remaining notes are on the crystal's structure and ground state.", "The magnetic order is undecided, since the lowest states are too close to rank with confidence."]}, "run_times": {"this_property": ["r²SCAN single point with electric field gradients (12 atoms, 160 k-points, spin-polarised): 2.4 min on 4 vCPUs (Intel Xeon).", "r²SCAN single point (12 atoms, 160 k-points, spin-polarised): 2.4 min on 4 vCPUs (Intel Xeon).", "Together these used 19 vCPU-minutes."]}}